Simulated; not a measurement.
{"formula": "MgZnTeSe", "space_group": "R3m", "property": "point defect", "of": {"defect": "F on Te's site"}, "method": {"name": "HSE06 supercell at one k-point, with the atoms held where r²SCAN+rVV10 left them after a search in PBEsol, and corrected for its size", "program": "VASP 6.6.1, with our DFT code for the band gap and the permittivities, and pydefect 0.10.1 for the correction"}, "notes": ["Charges from +1 to −1 were calculated, in a supercell of 48 atoms whose images lie 11.3 Å apart. There, at one mean-value k-point, away from Γ, VASP relaxed twelve defect structures with PBEsol, and then, with r²SCAN+rVV10, the best at each charge that the defect held. A relaxation stops, often at its first step in the second functional, once it is predicted to gain under 4 meV more in the first or 8 meV in the second, and that gain is counted. One that runs out of steps may have up to 50 meV left. The size correction (after Kumagai and Oba) uses a static permittivity of 8.4.", "Only the nearest neighbours are listed, so longer bonds may be left out.", "The remaining notes are on the crystal's structure and ground state.", "The gap in r²SCAN+rVV10 is typically 20 to 30% too narrow, by our tests.", "With spin–orbit coupling a gap in r²SCAN+rVV10 is usually too narrow, so it needn't be nearer the real one than the gap without."], "caution": "Some of these results are doubtful; see the notes after them.", "structure": {"cell": {"a": 4.263, "c": 20.817}, "sites": [["Mg", "3a", 0, 0, 0], ["Zn", "3a", 0, 0, 0.4881], ["Te", "3a", 0, 0, 0.8654], ["Se", "3a", 0, 0, 0.37]], "relaxed_in": "r²SCAN+rVV10", "starting_structure": "a calculated one, made by putting other elements into a structure from the Materials Project or the Crystallography Open Database and relaxing it with the learned potential PET-OMat"}, "values": {"host_band_gap_eV": 2.54, "stable_charges": [1, -1], "transition_levels": [{"charges": "+1/-1", "above_valence_band_eV": 1.66, "below_conduction_band_eV": 0.88}]}, "ground_state": {"method": "r²SCAN+rVV10", "program": "our DFT code", "energy_above_hull_meV_per_atom": 38, "magnetic_order": "none"}, "notes_on_the_results": {"notes": ["VASP then ran HSE06 on four of the defect's structures and on the perfect cell, with the atoms held. Those are the states that were stable in r²SCAN or might become so, and the hybrid hasn't tested any other charge. The valence-band top is the perfect cell's highest level, moved by r²SCAN's step from its k-point to the true top, and the gap of 2.5 eV is HSE06's by our DFT code. These values leave out spin–orbit coupling, which narrows the ground state's gap by 0.25 eV.", "As the Fermi level rises through the gap, the defect's charge goes from +1 to −1. (+1/−1) lies 1.66 eV above the valence-band top and 0.88 eV below the conduction-band bottom. It takes more than one electron at once (negative U), and there the charge 0 lies 0.50 eV higher.", "Counting from the valence-band top, the study from r²SCAN+rVV10's energies, in the same gap, has (+1/−1) at 1.52 eV.", "At a charge of +1, it has 1 Mg at 1.90 Å and 1 Zn at 2.06 Å, where Te had 3 Zn at 2.63 Å and 1 Mg at 2.80 Å (of which 2 Zn are now 3.79 Å away), and lies 0.9 Å off the site. At a charge of −1, it has 1 Mg at 1.89 Å and 1 Zn at 2.05 Å, where Te had 3 Zn at 2.63 Å and 1 Mg at 2.80 Å (of which 2 Zn are now 3.20 Å away), and lies 1.3 Å off the site, and 2 Zn atoms have moved 0.9 Å towards the defect's site.", "HSE06 often makes so wide a gap too narrow, by a few tenths of an eV or, in the widest, by over 2 eV, so levels may lie further from one edge or both than is given, and one just inside the true gap may be missed."], "on_the_method": {"known_error": "Twenty donors' levels were 0.13 eV from measured ones on average, but the eight deeper than 0.1 eV were 0.3 off and the worst 1.2."}}, "run_times": {"this_property": ["Our DFT code, r²SCAN single point, 2 runs (4 atoms): 8 s (108 k-points) and 24 s (392 k-points) on 4 vCPUs.", "Our DFT code, r²SCAN single point with band energies, 2 runs (4 atoms, 108 k-points): 4 s (bands at 3 k-points) and 12 s (bands at 68 k-points) on 4 vCPUs (Intel Xeon).", "Our DFT code, HSE06 single point (4 atoms, 108 k-points): 14 s on 16 vCPUs (AMD EPYC).", "Our DFT code, r²SCAN single point with band energies (4 atoms, 196 k-points, bands at 4 k-points): 7 s on 4 vCPUs (AMD EPYC).", "Our DFT code, r²SCAN DFPT Γ-point phonons, permittivity and Born charges with their ground state (4 atoms, 196 k-points, further k-points of its own for the field's response): 57 s on 4 vCPUs (AMD EPYC).", "pydefect, finite-size charge corrections, 18 runs: 2 to 5 s each on 4 vCPUs, summing to 56 s.", "Its runs, timed or not, include those on the perfect crystal, and the semilocal search for the defect's structures."]}}